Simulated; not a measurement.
{"formula": "Pb4Fe3O8Cl", "space_group": "P4/mmm", "property": "lattice thermal conductivity", "of": {"temperature_K": 300}, "method": {"name": "harmonic phonons by finite displacements in r²SCAN+U", "program": "Our DFT code for the forces and phonopy 4.13 for the interpolation, with our own scripts for the force constants and sums", "known_error": "In our tests of r²SCAN, 11 of 136 crystals with a measured structure had an imaginary mode, and in 7 crystals whose lowest mode was at 20i to 73i cm⁻¹, VASP's lay within 9 cm⁻¹ of it."}, "notes": ["The vibrations are calculated without spin–orbit coupling, which can shift them with such heavy atoms.", "The remaining notes are on the crystal's structure and ground state.", "In our tests on oxides, the gap in r²SCAN with a U missed measured ones by 0.5 eV on average, and was about as often too wide as too narrow.", "With spin–orbit coupling a gap in r²SCAN+U is usually too narrow, so it needn't be nearer the real one than the gap without.", "r²SCAN+U can choose the wrong magnetic order, or give one to a crystal that really has none."], "caution": "Some of these results are doubtful; see the notes after them.", "structure": {"cell": {"a": 3.926, "c": 15.362}, "sites": [["Pb", "2g", 0, 0, 0.1155], ["Pb", "2g", 0, 0, 0.3781], ["Fe", "1c", 0.5, 0.5, 0], ["Fe", "2h", 0.5, 0.5, 0.2552], ["O", "2f", 0, 0.5, 0], ["O", "2h", 0.5, 0.5, 0.1339], ["O", "4i", 0, 0.5, 0.2871], ["Cl", "1d", 0.5, 0.5, 0.5]], "relaxed_in": "r²SCAN+U (U = 2.5 eV on Fe)", "starting_structure": "a calculated one from the Materials Project"}, "values": {"conductivity_W_per_m_K": null}, "ground_state": {"method": "r²SCAN+U", "program": "our DFT code", "energy_above_hull_meV_per_atom": 19, "magnetic_order": "antiferromagnetic"}, "notes_on_the_results": {"notes": ["No conductivity was calculated, since the Boltzmann equation needs every phonon to be real.", "There are imaginary modes at 6 of the 6 wavevectors that were calculated. The lowest calculated mode is 188i cm⁻¹ at A. It has 100% of its kinetic energy on O, and moves the atoms mostly perpendicular to c. O moves furthest. So the crystal would distort at 0 K, unless zero-point motion prevents it. Heat can make such a structure stable, which harmonic phonons can't show.", "The remaining notes are on the crystal's structure and ground state.", "The ground state's band edges weren't searched for again with spin–orbit coupling, so its gap with that may be too wide."]}, "run_times": {"this_property": ["Our DFT code, r²SCAN+U single point, 51 runs (spin-polarised): from 16 s (32 atoms, 64 k-points) to 2.5 min (64 atoms, 32 k-points) on 16 vCPUs, summing to 58 min.", "Our DFT code, PBEsol+U single point (32 atoms, 25 k-points, spin-polarised): 18 s on 4 vCPUs (AMD EPYC).", "Our DFT code, PBEsol+U relaxation, 2 runs (32 atoms, spin-polarised): 15 s (25 k-points, 7 steps) and 16 s (100 k-points, 2 steps) on 16 vCPUs (AMD EPYC).", "Our DFT code, PBEsol+U single point with band energies, 2 runs (32 atoms, 100 k-points, spin-polarised): 26 s (bands at 29 k-points) and 27 s (bands at 20 k-points) on 16 vCPUs (AMD EPYC).", "Our DFT code, PBEsol+U DFPT permittivity and Born charges with their ground state (32 atoms, 49 k-points, further k-points of its own for the field's response, spin-polarised): 91 s on 16 vCPUs (AMD EPYC).", "phonopy, phonon spectrum and thermal properties from given force constants (16 atoms): 3 s on 4 vCPUs (AMD EPYC).", "phonopy, phonon density of states from given force constants (16 atoms): 2 s on 4 vCPUs (AMD EPYC).", "Together these used 16 vCPU-hours."]}}